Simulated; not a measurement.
{"series": "CH3CH2CH3*, on the clean faces of conductors", "what_changes": "the face", "about": "These values are gathered from the members' own records, and the series may have further members that aren't given here. A pair of members is compared in the methods that have both. The methods disagree on it if two put it in opposite orders, each by more than any stated margin, and it's otherwise too close to tell if one is within that margin. Signs are counted likewise. A percentage is null where the mean size is within the margin. Agreement between methods doesn't show that they're right.", "quantities": [{"quantity": "the energy of CH3CH2CH3(g) → CH3CH2CH3*, in eV", "methods_and_checks": ["Plane-wave PAW DFT. rev-vdW-DF2 made the structures and vibrations, from starts that learned potentials proposed, and r²SCAN+rVV10, optB88-vdW and RPBE are single points on those structures. optB88-vdW is close kin to rev-vdW-DF2, so their agreement shows little, and RPBE has no dispersion, so it binds large fragments too weakly. A star marks what is adsorbed. Each fragment is alone in its cell on a clean face, where a film that grows is crowded and rough. Energies are electronic, with no zero-point energy unless they say so. Against 9 binding energies of H, O and small molecules on Ru, Rh and Ir, derived from measurements, the mean absolute error was 0.33 eV (29% of the mean size) in rev-vdW-DF2, 0.49 (43%) in r²SCAN+rVV10, 0.33 (29%) in optB88-vdW and 0.29 (25%) in RPBE. In rev-vdW-DF2, all of them were too strong. RPBE's error is mostly that of NH₃ and two alkanes, which it binds too weakly or not at all. In rev-vdW-DF2, 7 differences between them of over 0.2 eV (0.61 on average) were 25% off, and 100% had the right sign. So rev-vdW-DF2 missed our pass mark (0.2 eV and 25%, with differences under 50% off and 85% right in sign). Trends between faces are barely tested. No measured case had a halogen, a precursor or a large ligand, or was on Mo or a compound."], "members": [{"member": "Al₃Sc(111)", "rev-vdW-DF2": -0.39, "r²SCAN+rVV10": -0.4, "optB88-vdW": -0.44, "RPBE": 0.14}, {"member": "Al₃Ta(110)", "rev-vdW-DF2": -0.29, "r²SCAN+rVV10": -0.28, "optB88-vdW": -0.35, "RPBE": 0.12}, {"member": "Al₃Ti(110)", "rev-vdW-DF2": -0.27, "r²SCAN+rVV10": -0.26, "optB88-vdW": -0.33, "RPBE": 0.11}, {"member": "C49-TiSi₂(021)", "rev-vdW-DF2": -0.28, "r²SCAN+rVV10": -0.28, "optB88-vdW": -0.35, "RPBE": 0.14}, {"member": "C54-TiSi₂(111)", "rev-vdW-DF2": -0.29, "r²SCAN+rVV10": -0.29, "optB88-vdW": -0.37, "RPBE": 0.16}, {"member": "C54-TiSi₂(131)", "rev-vdW-DF2": -0.68, "r²SCAN+rVV10": -0.74, "optB88-vdW": -0.73, "RPBE": -0.03}, {"member": "Co(0001)", "rev-vdW-DF2": -0.34, "r²SCAN+rVV10": -0.42, "optB88-vdW": -0.42, "RPBE": 0.23}, {"member": "CoAl(110)", "rev-vdW-DF2": -0.36, "r²SCAN+rVV10": -0.43, "optB88-vdW": -0.41, "RPBE": 0.22}, {"member": "CoSi(100)", "rev-vdW-DF2": -0.48, "r²SCAN+rVV10": -0.54, "optB88-vdW": -0.54, "RPBE": 0.13}, {"member": "CoSi₂(110)", "rev-vdW-DF2": -0.38, "r²SCAN+rVV10": -0.43, "optB88-vdW": -0.45, "RPBE": 0.15}, {"member": "CoSi₂(111)", "rev-vdW-DF2": -0.29, "r²SCAN+rVV10": -0.3, "optB88-vdW": -0.37, "RPBE": 0.15}, {"member": "CsCl-type RuSi(110)", "rev-vdW-DF2": -0.37, "r²SCAN+rVV10": -0.43, "optB88-vdW": -0.43, "RPBE": 0.21}, {"member": "Cu(111)", "rev-vdW-DF2": -0.3, "r²SCAN+rVV10": -0.4, "optB88-vdW": -0.39, "RPBE": 0.23}, {"member": "D0₂₃-ZrAl₃(110)", "rev-vdW-DF2": -0.29, "r²SCAN+rVV10": -0.28, "optB88-vdW": -0.36, "RPBE": 0.12}, {"member": "HfN(100)", "rev-vdW-DF2": -0.4, "r²SCAN+rVV10": -0.55, "optB88-vdW": -0.48, "RPBE": 0.3}, {"member": "HfSi(210)", "rev-vdW-DF2": -0.5, "r²SCAN+rVV10": -0.55, "optB88-vdW": -0.54, "RPBE": 0.1}, {"member": "Ir(100)", "rev-vdW-DF2": -0.45, "r²SCAN+rVV10": -0.58, "optB88-vdW": -0.51, "RPBE": 0.21}, {"member": "Ir(111)", "rev-vdW-DF2": -0.42, "r²SCAN+rVV10": -0.55, "optB88-vdW": -0.49, "RPBE": 0.26}, {"member": "Ir(211)", "rev-vdW-DF2": -0.53, "r²SCAN+rVV10": -0.71, "optB88-vdW": -0.57, "RPBE": 0.19}, {"member": "IrAl(110)", "rev-vdW-DF2": -0.36, "r²SCAN+rVV10": -0.44, "optB88-vdW": -0.41, "RPBE": 0.21}, {"member": "IrSi(011)", "rev-vdW-DF2": -0.35, "r²SCAN+rVV10": -0.4, "optB88-vdW": -0.42, "RPBE": 0.2}, {"member": "MnP-type RhSi(011)", "rev-vdW-DF2": -0.36, "r²SCAN+rVV10": -0.41, "optB88-vdW": -0.44, "RPBE": 0.2}, {"member": "Mo(110)", "rev-vdW-DF2": -0.37, "r²SCAN+rVV10": -0.46, "optB88-vdW": -0.44, "RPBE": 0.26}, {"member": "Mo(111)", "rev-vdW-DF2": -0.4, "r²SCAN+rVV10": -0.52, "optB88-vdW": -0.45, "RPBE": 0.16}, {"member": "Mo(321)", "rev-vdW-DF2": -0.53, "r²SCAN+rVV10": -0.73, "optB88-vdW": -0.54, "RPBE": 0.21}, {"member": "Mo₃Si(110)", "rev-vdW-DF2": -0.37, "r²SCAN+rVV10": -0.39, "optB88-vdW": -0.43, "RPBE": 0.2}, {"member": "Mo₅Si₃(110)", "rev-vdW-DF2": -0.33, "r²SCAN+rVV10": -0.35, "optB88-vdW": -0.41, "RPBE": 0.17}, {"member": "NbSi₂(10-12)", "rev-vdW-DF2": -0.32, "r²SCAN+rVV10": -0.31, "optB88-vdW": -0.39, "RPBE": 0.16}, {"member": "Ni(111)", "rev-vdW-DF2": -0.35, "r²SCAN+rVV10": -0.44, "optB88-vdW": -0.44, "RPBE": 0.23}, {"member": "NiAl(100)", "rev-vdW-DF2": -0.27, "r²SCAN+rVV10": -0.28, "optB88-vdW": -0.33, "RPBE": 0.14}, {"member": "NiAl(110)", "rev-vdW-DF2": -0.28, "r²SCAN+rVV10": -0.3, "optB88-vdW": -0.35, "RPBE": 0.16}, {"member": "NiSi(010)", "rev-vdW-DF2": -0.32, "r²SCAN+rVV10": -0.36, "optB88-vdW": -0.39, "RPBE": 0.2}, {"member": "NiSi(111)", "rev-vdW-DF2": -0.34, "r²SCAN+rVV10": -0.36, "optB88-vdW": -0.42, "RPBE": 0.18}, {"member": "NiSi₂(111)", "rev-vdW-DF2": -0.29, "r²SCAN+rVV10": -0.3, "optB88-vdW": -0.37, "RPBE": 0.15}, {"member": "Ni₂Al₃(10-11)", "rev-vdW-DF2": -0.3, "r²SCAN+rVV10": -0.3, "optB88-vdW": -0.37, "RPBE": 0.13}, {"member": "Pt(111)", "rev-vdW-DF2": -0.43, "r²SCAN+rVV10": -0.56, "optB88-vdW": -0.51, "RPBE": 0.27}, {"member": "PtSi(011)", "rev-vdW-DF2": -0.32, "r²SCAN+rVV10": -0.35, "optB88-vdW": -0.4, "RPBE": 0.19}, {"member": "Rh(100)", "rev-vdW-DF2": -0.44, "r²SCAN+rVV10": -0.59, "optB88-vdW": -0.51, "RPBE": 0.28}, {"member": "Rh(111)", "rev-vdW-DF2": -0.43, "r²SCAN+rVV10": -0.58, "optB88-vdW": -0.5, "RPBE": 0.29}, {"member": "Rh(211)", "rev-vdW-DF2": -0.52, "r²SCAN+rVV10": -0.76, "optB88-vdW": -0.55, "RPBE": 0.24}, {"member": "RhAl(110)", "rev-vdW-DF2": -0.38, "r²SCAN+rVV10": -0.45, "optB88-vdW": -0.43, "RPBE": 0.19}, {"member": "Ru(0001)", "rev-vdW-DF2": -0.4, "r²SCAN+rVV10": -0.53, "optB88-vdW": -0.47, "RPBE": 0.28}, {"member": "Ru(10-11)", "rev-vdW-DF2": -0.47, "r²SCAN+rVV10": -0.61, "optB88-vdW": -0.53, "RPBE": 0.25}, {"member": "Ru(10-15)", "rev-vdW-DF2": -0.67, "r²SCAN+rVV10": -0.92, "optB88-vdW": -0.67, "RPBE": 0.15}, {"member": "ScSi(010)", "rev-vdW-DF2": -0.51, "r²SCAN+rVV10": -0.57, "optB88-vdW": -0.57, "RPBE": 0.14}, {"member": "TaSi₂(10-12)", "rev-vdW-DF2": -0.32, "r²SCAN+rVV10": -0.33, "optB88-vdW": -0.4, "RPBE": 0.15}, {"member": "TiN(100)", "rev-vdW-DF2": -0.35, "r²SCAN+rVV10": -0.43, "optB88-vdW": -0.45, "RPBE": 0.23}, {"member": "TiSi(210)", "rev-vdW-DF2": -0.44, "r²SCAN+rVV10": -0.47, "optB88-vdW": -0.49, "RPBE": 0.16}, {"member": "Ti₅Si₃(0001)", "note": "It has no spin in r²SCAN+rVV10, which would make the slab a stronger magnet. Its energy includes rev-vdW-DF2's change with spin less the clean slab's, of -0.03 eV. It had the program's warning on its electronic state: unconfirmed state.", "rev-vdW-DF2": -0.48, "r²SCAN+rVV10": -0.54, "optB88-vdW": -0.51, "RPBE": 0.24}, {"member": "W(110)", "rev-vdW-DF2": -0.38, "r²SCAN+rVV10": -0.47, "optB88-vdW": -0.44, "RPBE": 0.24}, {"member": "ZrSi₂(021)", "rev-vdW-DF2": -0.3, "r²SCAN+rVV10": -0.31, "optB88-vdW": -0.37, "RPBE": 0.21}, {"member": "hexagonal MoSi₂(10-11)", "rev-vdW-DF2": -0.33, "r²SCAN+rVV10": -0.33, "optB88-vdW": -0.41, "RPBE": 0.17}, {"member": "tetragonal MoSi₂(110)", "rev-vdW-DF2": -0.49, "r²SCAN+rVV10": -0.52, "optB88-vdW": -0.54, "RPBE": 0.14}, {"member": "tetragonal MoSi₂(112)", "rev-vdW-DF2": -0.32, "r²SCAN+rVV10": -0.32, "optB88-vdW": -0.39, "RPBE": 0.16}, {"member": "tetragonal WSi₂(112)", "rev-vdW-DF2": -0.32, "r²SCAN+rVV10": -0.32, "optB88-vdW": -0.4, "RPBE": 0.16}, {"member": "γ-TiAl(110)", "rev-vdW-DF2": -0.26, "r²SCAN+rVV10": -0.26, "optB88-vdW": -0.32, "RPBE": 0.1}, {"member": "δ-Ni₂Si(100)", "rev-vdW-DF2": -0.54, "r²SCAN+rVV10": -0.7, "optB88-vdW": -0.58, "RPBE": 0.16}, {"member": "ε-TaN(10-11)", "rev-vdW-DF2": -0.69, "r²SCAN+rVV10": -0.81, "optB88-vdW": -0.75, "RPBE": -0.02}, {"member": "η₂-CuAl(001)", "rev-vdW-DF2": -0.31, "r²SCAN+rVV10": -0.33, "optB88-vdW": -0.38, "RPBE": 0.15}, {"member": "θ-CuAl₂(001)", "rev-vdW-DF2": -0.28, "r²SCAN+rVV10": -0.27, "optB88-vdW": -0.35, "RPBE": 0.12}, {"member": "θ-CuAl₂(101)", "rev-vdW-DF2": -0.27, "r²SCAN+rVV10": -0.28, "optB88-vdW": -0.34, "RPBE": 0.13}], "agreement": {"margin": 0.05, "all methods but RPBE": {"on_each_member's_sign": {"agree": 61, "disagree": 0}, "on_each_pair's_order": {"agree": 1052, "disagree": 3, "too_close_to_tell": 775}}, "all methods": {"on_each_member's_sign": {"agree": 0, "disagree": 59, "too_close_to_tell": 2}, "on_each_pair's_order": {"agree": 227, "disagree": 580, "too_close_to_tell": 1023}}, "r²SCAN+rVV10 against rev-vdW-DF2": {"on_each_member's_sign": {"agree": 61, "disagree": 0}, "on_each_pair's_order": {"agree": 1122, "disagree": 1, "too_close_to_tell": 707}, "mean_difference": -0.0636, "mean_absolute_difference_as_percent_of_the_mean_size": 16.9, "mean_absolute_difference_in_changes_between_members_as_percent_of_their_mean_size": 64.9}, "optB88-vdW against rev-vdW-DF2": {"on_each_member's_sign": {"agree": 61, "disagree": 0}, "on_each_pair's_order": {"agree": 1085, "disagree": 0, "too_close_to_tell": 745}, "mean_difference": -0.0638, "mean_absolute_difference_as_percent_of_the_mean_size": 16.6, "mean_absolute_difference_in_changes_between_members_as_percent_of_their_mean_size": 17.2}, "RPBE against rev-vdW-DF2": {"on_each_member's_sign": {"agree": 0, "disagree": 59, "too_close_to_tell": 2}, "on_each_pair's_order": {"agree": 272, "disagree": 429, "too_close_to_tell": 1129}, "mean_difference": 0.564, "mean_absolute_difference_as_percent_of_the_mean_size": 146.3, "mean_absolute_difference_in_changes_between_members_as_percent_of_their_mean_size": 117.5}}}]}